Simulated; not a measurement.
{"formula": "Cu3Au2Al2", "space_group": "C2/m", "property": "plasma frequency and Fermi velocity", "method": {"name": "r²SCAN", "program": "The DFT code and BoltzTraP2 26.3.1", "known_error": "In our tests on 28 metals, its plasma frequencies missed the measured ones by 13% in the median and were mostly too high, most of all in the magnets Fe and FeSn, at 1.7 and 2.6 times the measured."}, "notes": ["BoltzTraP2 interpolated the bands from 4531 irreducible k-points. The sums over the Fermi surface are at 300 K, without spin–orbit coupling. The plasma frequency is Drude's, unscreened. All electrons are taken to have one mean free path λ, which isn't calculated. Correlations that make electrons heavier are left out."], "values": {"plasma_frequency_eV": 6.41, "rms_fermi_velocity_1e5_m_per_s": 9.41, "resistivity_times_mean_free_path_1e-16_ohm_m2": 11.8, "lowest_plasma_frequency_eV": 5.99, "highest_plasma_frequency_eV": 6.99, "resistivity_times_mean_free_path_along_best_axis_1e-16_ohm_m2": 10.4, "resistivity_times_mean_free_path_along_worst_axis_1e-16_ohm_m2": 13.0}, "structure": {"cell": {"a": 8.922, "b": 3.488, "c": 6.37, "beta": 95.68}, "sites": [["Cu", "2a", 0, 0, 0], ["Cu", "4i", 0.3001, 0, 0.8779], ["Au", "4i", 0.4112, 0, 0.2911], ["Al", "4i", 0.1345, 0, 0.3937]], "relaxed_in": "r²SCAN", "starting_structure": "a calculated one from the Alexandria database"}, "ground_state": {"method": "r²SCAN", "program": "dft", "energy_above_hull_meV_per_atom": 58, "magnetic_order": "none"}, "notes_on_the_results": {"notes": ["The plasma frequency is 6.99 eV along b, 6.20 at 14° from [101] and 5.99 at 5° from [10−1], with a root mean square of 6.41. On their own k-mesh, these sums have 0.25 states per eV and atom at the Fermi level.", "The resistivity times λ is 10.4 × 10⁻¹⁶ Ω m² along b, 12.3 at 4° from [101] and 13.0 at 15° from [10−1], with a harmonic mean of 11.8."]}, "run_times": {"this_property": ["r²SCAN single point with band energies, 10 runs (7 atoms, 450 k-points): from 8 s (bands at 216 k-points) to 19 s (bands at 1,510 k-points) on 16 vCPUs (AMD EPYC), summing to 2.1 min.", "BoltzTraP2, band interpolation and Boltzmann transport, 3 runs (7 atoms, 4 bands): from 7 s (216 irreducible k-points) to 20 s (1,640 irreducible k-points) on 4 vCPUs (AMD EPYC), summing to 35 s.", "BoltzTraP2, band interpolation and Boltzmann transport (7 atoms, 4 bands, 4,531 irreducible k-points): 59 s on 32 vCPUs (Intel Xeon).", "Together these used 68 vCPU-minutes."]}}